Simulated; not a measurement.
{"formula": "Ba3Au2Ge2", "space_group": "Immm", "property": "optical response and colour of a metal", "method": {"name": "r²SCAN", "program": "dft", "known_error": "In our tests on 21 metals, its reflectance near 633 nm missed the measured one by 4 percentage points in the median, but by 19 to 28 in copper, TiN and AuAl₂, and in an earlier test by 38 in VN."}, "notes": ["The spectrum is that of independent particles, without local fields or spin–orbit coupling. The free electrons' damping isn't calculated, but taken as 0.1 eV. The transitions between bands are smeared by 0.1 eV, and their lifetimes, which would smooth peaks and dips, are left out.", "A reflectance is a flat surface's at normal incidence, and the colour is that of its mirror reflection in daylight. They and ε are means over polarisations. The film is free-standing and has that mean ε, and the sunlight is AM1.5G. The sphere is far smaller than the wavelength, and a value for a range is a mean over photon energy. The dip is the lowest clear local minimum from 390 to 750 nm, and its place is only rough.", "r²SCAN puts the filled d bands of Au too high, so any transitions from them begin too low, in a true metal by some tenths of an eV.", "The lowest plasmon is taken as the first energy at which ε₁ rises through zero with an ε₂ under 2, or under 5 if that zero is sharp. The strongest peak of energy loss can lie far higher. Over 8 eV ε₁ often grazes zero, so the plasmon can be many eV wide, and another zero could have counted. Its energy hasn't been tested against measurement."], "values": {"unscreened_plasma_energy_of_free_electrons_eV": 2.35, "least_unscreened_plasma_energy_over_polarisations_eV": 2.04, "polarisation_of_plasmon_and_onset": "along b", "lowest_plasmon_eV": 10.09, "interband_onset_eV": null, "reflectance_percent": {"450 nm": 37, "550 nm": 40, "633 nm": 39, "650 nm": 38}, "permittivity_at_633_nm": {"ε1": 4.2, "ε2": 12}, "dip_in_reflectance": {"wavelength_nm": 660, "reflectance_percent": 38}, "interband_ε2": {"0.5 eV": 38, "0.75 eV": 18, "1 eV": 16, "1.25 eV": 14, "1.5 eV": 13, "2 eV": 12, "3 eV": 9.6, "5 eV": 6.0}, "colour_CIELAB": {"L*": 70, "a*": -3, "b*": 3, "C*": 4}, "sunlight_absorbed_by_an_opaque_piece_percent": 56, "daylight_through_a_10_nm_film_percent": 37, "width_of_hyperbolic_range_eV": 0.0, "absorption_of_a_small_sphere_in_water_um2_per_um3": {"400 to 700 nm": 18, "700 to 1350 nm": 9.0}, "mean_interband_ε2_from_800_to_2500_nm": 18}, "structure": {"cell": {"a": 4.582, "b": 4.696, "c": 20.677}, "sites": [["Ba", "2a", 0, 0, 0], ["Ba", "4j", 0.5, 0, 0.3202], ["Au", "4j", 0.5, 0, 0.1408], ["Ge", "4i", 0, 0, 0.4424]], "relaxed_in": "r²SCAN", "starting_structure": "a calculated one from the Alexandria database"}, "ground_state": {"method": "r²SCAN", "program": "dft", "energy_above_hull_meV_per_atom": 83, "magnetic_order": "none"}, "notes_on_the_results": {"notes": ["The free electrons' plasma energy is 2.35 eV (2.0 along a, 2.7 along b and 2.3 along c). The plasmon is given for light polarised along b, where the crystal conducts best. That polarisation's ε₁ first rises through zero at 0.75 eV, but with an ε₂ of 20 that is too damped to count as a plasmon. The lowest zero that is sharp, or has little loss, is the plasmon at 10.09 eV.", "Up to 8 eV, the mean ε₂ of the transitions between bands has a local peak of 8.3 at 4.4 eV. For light polarised along b, the ε₂ of the transitions between bands is already over 1 at 0.3 eV, the lowest energy that is looked at, so no onset is given. A clear window, in which it stays under 1 just above the plasmon, is looked for only where the plasmon lies under 5 eV.", "At 633 nm, by axis, ε is 4.3 + 5.0i along a, 7.4 + 16i along b and 0.78 + 14i along c. Depending on the polarisation, it reflects 24% along a, 45% along b and 47% along c, a contrast of 24 points by the unrounded values.", "Between 0.5 and 5 eV, a small sphere of it in water absorbs with its most prominent peak at 3.67 eV, where its cross-section for each volume is 44 μm² per μm³ and ε is −1.6 + 4.5i for the polarisation that absorbs most. By 5 eV that cross-section has risen further, to 81. The sphere's plasmon needs ε₁ near −3.5 and a small ε₂.", "From 2.83 eV to 5.27 eV, ε₁ is negative for one polarisation and positive for another, and that is the widest of several such stretches. But to count as hyperbolic it has to be larger in size than ε₂ in both, and no such range is 0.05 eV wide. Within that stretch it comes nearest at 3.32 eV, where ε is 3.0 + 4.9i along a, −4.4 + 7.1i along b and 1.1 + 8.0i along c."]}, "run_times": {"this_property": ["r²SCAN single point with independent-particle optics (7 atoms, 320 k-points, 160-point k-mesh for the optics, 124 bands, k·p interpolation between the k-points): 2.0 min on 4 vCPUs (Intel Xeon)."]}}